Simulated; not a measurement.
{"formula": "KFeZrS3", "space_group": "Cmcm", "property": "band gap", "method": {"name": "HSE06, without phonons or spin–orbit coupling", "program": "dft", "known_error": "In our tests HSE06 and r²SCAN disagreed on which magnets are half-metals, as on Co₂MnSi and Co₂FeSi, and we have no test of one spin's gap against measurement."}, "notes": ["HSE06 exaggerates a metal's splitting of the spins, and can make a half-metal of one that really has no such gap, or no moments.", "The calculation keeps the crystal's symmetry, so it could miss a gap that needs orbitals or charges to order, or atoms to pair.", "The remaining notes are on the crystal's structure and ground state.", "Without a U, r²SCAN can turn an insulating sulfide or selenide with moments into a metal, as r²SCAN did GaV₄S₈ in our tests, though most such metals had no gap in HSE06 either.", "r²SCAN can give a metal moments that are too large, or that the real one lacks, and can choose the wrong order."], "caution": "The crystal's structure or ground state is in some doubt; see the notes after the results.", "structure": {"cell": {"a": 3.75, "b": 14.321, "c": 9.773}, "sites": [["K", "4c", 0, 0.2554, 0.25], ["Fe", "4c", 0, 0.5297, 0.25], ["Zr", "4a", 0, 0, 0], ["S", "4c", 0, 0.9319, 0.25], ["S", "8f", 0, 0.3799, 0.5574]], "relaxed_in": "r²SCAN", "starting_structure": "a calculated one from the Alexandria database"}, "values": {"band_gap_eV": 0.0, "gap_of_one_spin_eV": 1.73}, "ground_state": {"method": "r²SCAN", "program": "dft", "energy_above_hull_meV_per_atom": 0, "band_gap_eV": 0.0, "magnetic_order": "ferromagnetic", "kind_of_order_is_decided_in_this_method": false}, "notes_on_the_results": {"notes": ["The valence and conduction bands overlap, by at least 0.21 eV.", "It is a half-metal in HSE06: the majority spin has a gap of 1.73 eV, with the Fermi level about 1.2 eV above the gap's lower edge.", "In r²SCAN it is a half-metal too.", "The remaining notes are on the crystal's structure and ground state.", "The magnetic order is undecided, since the lowest states are too close to rank with confidence."]}, "run_times": {"this_property": ["HSE06 single point with band energies (12 atoms, 81 k-points, bands at 12 k-points, spin-polarised): 43 s on 16 vCPUs (AMD EPYC).", "HSE06 single point with band energies (12 atoms, 81 k-points, bands at 12 k-points, spin-polarised): 46 s on 32 vCPUs (Intel Xeon).", "PBEsol+U single point, 2 runs (12 atoms, 10 k-points, spin-polarised): 7 s each on 4 vCPUs (AMD EPYC).", "PBEsol+U search for the lowest filling of the orbitals (12 atoms, 10 k-points, spin-polarised, light settings): 76 s on 4 vCPUs (Intel Xeon).", "Together these used 42 vCPU-minutes."]}}